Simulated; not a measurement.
{"material": "amorphous SiO₂/largely crystalline HfO₂ with an oxide layer of Po, at 10.9×10¹⁴ cations/cm²", "family": "thinner and thicker dipole layers between amorphous silica and largely crystalline hafnia", "design": {"dopant": "Po", "codopant": null, "share": 50, "cations": 12}, "added_cations_1e14_per_cm2": {"Po": 10.88}, "method": "Learned potentials made this structure. NEP89 quenched the two films, and PET-MAD relaxed them, and then, with every mass set to 25 u, melted the middle of the stack at 5000 K, held it at 3200 K for 4.5 ps, cooled it to 1400 K in 9 ps and then to 100 K, and relaxed it. r²SCAN at 500 eV (PAW, Γ point, dipole correction) then relaxed it for up to 12 steps, towards 0.12 eV/Å. Atoms tagged 0 stayed where the potentials put them, and those tagged 2 moved as one body. The undoped stacks' and crystalline oxides' values were calculated beforehand in the DFT code, with the same PAW files. A threshold shift is the vacuum step of a blank, which is the same stack with a layer of HfO₂, less this stack's. The blank's layer has as many cations as this one. What HSE06 adds to the blank is taken from a blank with eight. No cell was tested for whether bonds still join the silica to the hafnia.", "check_against_measurements": "At this dose the method failed its check. With La, Al and Y, mean shifts from the blank were 0.37 V off, where predicting no shift gives 0.29, though the three came out in the measured order. From the stack with no layer, which wasn't the check's zero, they were 0.20 V off. The measured values were interpolated or scaled from other doses, and the other elements and quantities are unchecked at this one. No measured shift was compared for Po.", "limits": "There is no silicon channel, gate metal or fixed charge, and the layer was put at the interface by hand. The potentials have no explicit long-range electrostatics. PET-MAD's energies favour large dipoles more than r²SCAN's do, so it probably exaggerates differences between layers. The slab's free faces can set its gap. The melt's height is fixed by an assumed volume for each oxide, which the added thickness mostly repeats.", "note": "This is one small glass. Its step scatters from glass to glass by 0.6 to 1.2 V, depending on the layer, so only the mean of many is a prediction. A state's shares are as the DFT code divides it among the atoms, and another division would give other shares.", "zero_of_the_shifts": "The blank only adds HfO₂ to HfO₂, which should shift nothing, yet its vacuum step lies 0.41 ± 0.05 V from that of the stack with no layer, for an unknown cause. So the zero of these shifts is unsure by about that much, and those from the blank were mostly more negative than the measured ones.", "threshold_shift_of_all_cells_V": {"mean": -0.994, "standard_error": 0.062, "cells": 125, "mean_from_the_stack_with_no_layer": -0.578}, "r2SCAN": {"vacuum_step_hafnia_less_silica_eV": 0.598, "slab_gap_eV": 1.861, "highest_filled_state_shares": {"O": 0.95, "Si": 0.0, "Hf": 0.05, "Po": 0.0}, "lowest_empty_state_shares": {"O": 0.47, "Si": 0.02, "Hf": 0.0, "Po": 0.51}, "threshold_shift_V": -2.035, "largest_force_left_eV_per_angstrom": 0.239, "dopants": {"Po": {"effective_coordination_number": 3.66, "oxygen_bond_angstrom": 2.096, "share_of_its_oxygens_on_Si": 0.36, "share_of_its_oxygens_on_Hf": 0.39}}, "Si_O_Si_bridges": 43, "oxygens_on_one_Si": 12, "O_O_bonds": 0}, "structure_from_the_learned_potentials": {"cell_angstrom": [10.5, 10.5, 31.0], "elements": "O Si Si O O Si Si O O Si O O O O O O Si Si O O O O O Si O O O O O Si O O Si Si Si O O O O O Si O Si O O Si O Si O O O O O O Si Si Si O Si O Si O O O O O Si Si Si O O O O O Hf O O O O O Hf O Hf O Hf O O O O Hf O O O O O Hf O Hf Hf O Hf O O Hf Hf O O O O Hf O O Hf O O Hf Hf O Hf Hf O Hf Hf O O O Hf O O O O Hf O Hf O O Hf Hf O O O O O O O O O O O O Po O O Po O O Po O Po O O O Po O O Po Po O Po Po O O O O Po Po O O Po O", "tags": "100010010110110111110011000011111010011100101100100110011100101100100111222212212121221211222221122221211212112212211212111111212112211222111111111111111111111111111111111111111111", "positions_angstrom": [[0.272, 1.941, 11.311], [0.858, 0.258, 6.426], [0.683, 7.931, 6.078], [0.767, 7.976, 7.708], [5.713, 10.446, 11.752], [5.648, 7.048, 6.332], [1.409, 3.101, 6.491], [0.937, 5.798, 19.982], [6.904, 7.275, 5.28], [1.671, 1.178, 11.135], [10.336, 9.256, 12.311], [8.52, 2.298, 7.953], [3.986, 1.036, 14.69], [8.091, 9.795, 11.236], [2.857, 6.079, 7.798], [2.635, 2.266, 10.374], [5.208, 3.699, 12.69], [5.341, 4.185, 9.824], [9.294, 7.355, 10.923], [1.675, 10.231, 10.326], [10.346, 3.455, 6.233], [1.143, 9.414, 5.544], [2.329, 0.655, 12.539], [9.476, 8.949, 11.003], [4.306, 6.373, 5.677], [8.108, 4.556, 6.732], [7.948, 8.412, 7.365], [8.141, 2.042, 5.48], [7.0, 1.38, 9.881], [7.93, 2.577, 9.404], [0.684, 3.768, 13.0], [0.298, 5.945, 9.026], [5.169, 6.468, 11.692], [8.178, 8.204, 5.744], [6.782, 10.426, 10.53], [1.36, 10.481, 7.949], [1.685, 6.778, 5.55], [4.214, 3.632, 8.823], [6.29, 9.442, 9.345], [4.288, 7.571, 17.493], [8.206, 0.493, 6.034], [6.148, 6.028, 7.481], [9.993, 3.336, 11.784], [6.993, 0.261, 7.129], [5.396, 5.306, 12.802], [0.171, 8.546, 13.788], [1.627, 2.932, 8.078], [8.802, 3.104, 6.557], [9.951, 9.374, 9.512], [5.395, 8.51, 7.062], [6.852, 3.969, 8.983], [8.942, 3.182, 10.384], [1.939, 7.873, 9.708], [9.749, 0.4, 6.548], [2.838, 5.842, 6.204], [2.629, 3.441, 9.294], [9.6, 5.998, 10.108], [5.384, 5.745, 10.208], [6.639, 9.308, 7.797], [1.596, 1.596, 5.858], [7.914, 3.4, 14.005], [2.412, 4.269, 5.918], [6.312, 7.603, 11.928], [5.523, 3.291, 11.133], [9.667, 7.594, 5.555], [8.064, 9.692, 5.039], [1.884, 6.314, 9.122], [0.899, 9.18, 8.799], [7.376, 5.182, 8.049], [8.312, 5.889, 9.116], [8.822, 2.852, 12.823], [2.335, 4.927, 9.967], [4.583, 6.51, 24.15], [4.252, 8.26, 25.961], [3.104, 10.01, 25.535], [7.061, 4.76, 25.914], [4.867, 4.657, 18.236], [9.506, 8.263, 25.958], [7.104, 10.013, 23.955], [9.957, 4.968, 16.238], [0.44, 1.26, 24.428], [7.17, 10.441, 15.546], [5.697, 4.759, 24.436], [9.423, 0.188, 18.549], [3.107, 3.01, 25.532], [1.809, 4.765, 25.911], [0.748, 9.427, 15.101], [7.11, 6.504, 23.953], [1.991, 1.099, 16.366], [5.437, 9.909, 21.417], [4.58, 3.01, 24.142], [4.578, 10.013, 24.15], [9.831, 6.514, 24.145], [1.808, 1.26, 25.901], [9.505, 4.765, 25.961], [1.598, 9.9, 21.686], [3.062, 4.839, 21.981], [8.36, 6.51, 25.538], [5.695, 1.262, 24.439], [9.503, 1.256, 25.956], [8.358, 3.011, 25.543], [9.975, 9.968, 21.023], [1.855, 3.014, 23.948], [1.77, 3.208, 21.769], [1.947, 6.56, 21.584], [7.11, 3.011, 23.956], [0.524, 7.135, 17.847], [9.831, 3.014, 24.152], [3.88, 3.316, 16.121], [9.995, 1.288, 20.175], [9.824, 10.01, 24.14], [7.064, 8.26, 25.906], [6.927, 2.928, 21.811], [1.855, 10.007, 23.947], [1.859, 6.51, 23.948], [2.368, 7.607, 18.564], [9.688, 5.016, 20.807], [4.249, 1.265, 25.96], [7.046, 6.47, 21.749], [3.107, 6.509, 25.536], [0.597, 4.892, 22.343], [4.496, 4.818, 20.481], [0.487, 5.116, 17.936], [7.056, 5.541, 16.814], [5.688, 4.839, 22.261], [0.857, 1.328, 22.247], [0.446, 4.764, 24.433], [3.507, 6.579, 20.175], [1.811, 8.262, 25.905], [2.353, 9.42, 17.732], [3.548, 10.046, 21.717], [8.358, 10.01, 25.537], [7.061, 1.264, 25.915], [6.961, 4.377, 18.507], [8.871, 6.921, 21.026], [4.251, 4.756, 25.955], [0.444, 8.264, 24.43], [5.693, 8.261, 24.436], [7.302, 9.082, 19.904], [5.844, 1.229, 22.255], [1.757, 8.412, 20.255], [6.327, 3.028, 13.634], [4.472, 8.91, 13.739], [5.88, 8.136, 22.254], [2.474, 5.676, 17.502], [9.033, 8.817, 14.41], [1.843, 8.22, 13.236], [6.366, 5.925, 19.948], [6.021, 3.38, 20.114], [3.664, 6.979, 11.751], [2.611, 2.531, 14.63], [2.416, 5.089, 14.75], [8.34, 1.97, 20.936], [4.156, 5.397, 16.465], [8.026, 5.015, 14.09], [4.837, 9.69, 19.515], [3.052, 9.128, 11.898], [3.158, 3.128, 20.225], [9.252, 10.104, 16.075], [4.904, 10.435, 16.907], [3.715, 3.293, 13.011], [8.15, 4.621, 21.963], [6.39, 9.176, 13.301], [8.071, 2.556, 15.361], [1.56, 0.864, 19.796], [2.701, 1.888, 18.472], [5.834, 8.898, 17.996], [8.569, 8.526, 17.142], [6.177, 1.738, 16.01], [8.606, 6.275, 15.599], [0.216, 3.209, 20.498], [10.014, 4.996, 11.318], [0.903, 8.147, 22.439], [10.488, 6.852, 13.962], [9.266, 8.724, 19.457], [1.526, 5.658, 13.057], [9.026, 4.72, 18.889], [6.855, 2.482, 17.759], [2.946, 9.859, 15.835], [1.279, 3.203, 17.983]]}, "structure_after_r2SCAN": {"cell_angstrom": [10.5, 10.5, 31.0], "elements": "O Si Si O O Si Si O O Si O O O O O O Si Si O O O O O Si O O O O O Si O O Si Si Si O O O O O Si O Si O O Si O Si O O O O O O Si Si Si O Si O Si O O O O O Si Si Si O O O O O Hf O O O O O Hf O Hf O Hf O O O O Hf O O O O O Hf O Hf Hf O Hf O O Hf Hf O O O O Hf O O Hf O O Hf Hf O Hf Hf O Hf Hf O O O Hf O O O O Hf O Hf O O Hf Hf O O O O O O O O O O O O Po O O Po O O Po O Po O O O Po O O Po Po O Po Po O O O O Po Po O O Po O", "tags": "100010010110110111110011000011111010011100101100100110011100101100100111222212212121221211222221122221211212112212211212111111212112211222111111111111111111111111111111111111111111", "positions_angstrom": [[0.276, 1.96, 11.184], [0.858, 0.258, 6.426], [0.683, 7.931, 6.078], [0.767, 7.976, 7.708], [5.652, 10.374, 11.722], [5.648, 7.048, 6.332], [1.409, 3.101, 6.491], [0.483, 5.345, 20.112], [6.904, 7.275, 5.28], [1.647, 1.132, 11.074], [10.26, 9.181, 12.346], [8.52, 2.298, 7.953], [3.872, 0.777, 14.606], [8.052, 9.743, 11.216], [2.857, 6.079, 7.798], [2.671, 2.19, 10.328], [5.106, 3.577, 12.674], [5.33, 4.174, 9.817], [9.299, 7.3, 10.918], [1.647, 10.178, 10.299], [10.346, 3.455, 6.233], [1.143, 9.414, 5.544], [2.218, 0.65, 12.526], [9.442, 8.899, 10.996], [4.306, 6.373, 5.677], [8.108, 4.556, 6.732], [7.948, 8.412, 7.365], [8.141, 2.042, 5.48], [6.948, 1.334, 9.841], [7.872, 2.546, 9.386], [0.506, 3.67, 13.062], [0.301, 5.89, 9.023], [5.184, 6.394, 11.758], [8.178, 8.204, 5.744], [6.739, 10.391, 10.527], [1.36, 10.481, 7.949], [1.685, 6.778, 5.55], [4.216, 3.638, 8.788], [6.271, 9.402, 9.338], [4.054, 7.36, 17.626], [8.206, 0.493, 6.034], [6.148, 6.028, 7.481], [9.896, 3.239, 11.795], [6.993, 0.261, 7.129], [5.345, 5.184, 12.832], [-0.069, 8.379, 13.815], [1.627, 2.932, 8.078], [8.802, 3.104, 6.557], [9.936, 9.337, 9.514], [5.395, 8.51, 7.062], [6.852, 3.969, 8.983], [8.821, 3.136, 10.425], [1.918, 7.816, 9.731], [9.749, 0.4, 6.548], [2.838, 5.842, 6.204], [2.642, 3.406, 9.291], [9.599, 5.941, 10.108], [5.415, 5.716, 10.253], [6.639, 9.308, 7.797], [1.596, 1.596, 5.858], [7.762, 2.951, 13.988], [2.412, 4.269, 5.918], [6.353, 7.493, 12.073], [5.432, 3.237, 11.098], [9.667, 7.594, 5.555], [8.064, 9.692, 5.039], [1.885, 6.273, 9.13], [0.899, 9.18, 8.799], [7.376, 5.182, 8.049], [8.32, 5.88, 9.102], [8.749, 2.581, 12.785], [2.346, 4.886, 9.97], [4.145, 6.014, 24.253], [3.815, 7.763, 26.064], [2.666, 9.514, 25.638], [6.624, 4.264, 26.017], [4.475, 4.231, 18.327], [9.068, 7.767, 26.061], [6.666, 9.517, 24.058], [9.626, 4.792, 16.375], [0.003, 0.764, 24.531], [6.808, 9.99, 15.81], [5.259, 4.263, 24.539], [8.987, -0.276, 18.576], [2.669, 2.513, 25.635], [1.372, 4.269, 26.014], [0.487, 9.164, 15.177], [6.672, 6.008, 24.056], [1.756, 0.889, 16.263], [4.996, 9.446, 21.57], [4.142, 2.514, 24.245], [4.141, 9.517, 24.253], [9.394, 6.017, 24.248], [1.37, 0.764, 26.004], [9.067, 4.269, 26.064], [1.163, 9.417, 21.846], [2.642, 4.376, 22.063], [7.922, 6.014, 25.641], [5.258, 0.766, 24.542], [9.065, 0.76, 26.059], [7.921, 2.515, 25.646], [9.56, 9.482, 21.083], [1.417, 2.518, 24.051], [1.36, 2.736, 21.901], [1.525, 6.091, 21.692], [6.673, 2.514, 24.06], [0.221, 6.854, 18.043], [9.393, 2.518, 24.256], [3.724, 3.068, 16.038], [9.579, 0.808, 20.22], [9.387, 9.514, 24.243], [6.626, 7.764, 26.01], [6.51, 2.461, 21.906], [1.417, 9.511, 24.05], [1.422, 6.014, 24.051], [2.076, 7.338, 18.668], [9.275, 4.465, 20.901], [3.812, 0.768, 26.063], [6.637, 5.994, 21.889], [2.669, 6.013, 25.639], [0.176, 4.387, 22.435], [4.092, 4.385, 20.579], [0.18, 4.827, 18.072], [6.692, 5.191, 16.904], [5.27, 4.354, 22.346], [0.433, 0.847, 22.304], [0.008, 4.268, 24.536], [3.089, 6.143, 20.27], [1.374, 7.766, 26.008], [1.971, 9.127, 17.726], [3.111, 9.548, 21.831], [7.921, 9.513, 25.64], [6.623, 0.768, 26.018], [6.586, 3.995, 18.635], [8.464, 6.464, 21.086], [3.814, 4.26, 26.058], [0.007, 7.768, 24.533], [5.255, 7.765, 24.539], [6.897, 8.633, 19.979], [5.415, 0.771, 22.336], [1.356, 8.003, 20.354], [6.165, 2.728, 13.537], [4.434, 8.78, 13.713], [5.46, 7.645, 22.339], [2.161, 5.427, 17.6], [8.774, 8.643, 14.355], [1.743, 8.118, 13.317], [5.956, 5.492, 20.068], [5.644, 2.938, 20.178], [3.699, 6.973, 11.749], [2.512, 2.232, 14.512], [2.196, 5.043, 14.858], [7.943, 1.555, 20.976], [3.851, 5.08, 16.594], [7.855, 4.541, 14.23], [4.425, 9.424, 19.63], [2.962, 8.996, 12.014], [2.785, 2.639, 20.343], [8.913, 9.687, 16.268], [4.499, 10.351, 17.066], [3.589, 3.26, 13.013], [7.74, 4.162, 22.071], [6.338, 9.152, 13.305], [7.856, 1.92, 15.216], [1.123, 0.456, 19.769], [2.318, 1.548, 18.6], [5.486, 8.759, 18.11], [8.28, 7.993, 17.115], [5.855, 1.383, 16.022], [8.179, 5.917, 15.692], [-0.158, 2.718, 20.559], [9.97, 4.908, 11.302], [0.441, 7.65, 22.521], [10.302, 6.701, 13.888], [8.858, 8.161, 19.645], [1.37, 5.522, 13.147], [8.636, 4.33, 18.966], [6.567, 2.175, 17.727], [2.6, 9.618, 15.901], [1.001, 2.936, 18.034]]}, "run_times": ["melt and quench of 2 cells with the learned potential PET-MAD, 64 runs (180 atoms): 2,282 to 5,614 s each on 4 vCPUs (AMD EPYC, Intel Xeon).", "r²SCAN relaxation, 125 runs (180 atoms): 620 to 2,383 s each on 16 vCPUs (AMD EPYC, Intel Xeon).", "HSE06 single point, 4 runs (180 atoms): 995 to 1,113 s each on 16 vCPUs (AMD EPYC)."]}